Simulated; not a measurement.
{"material": "amorphous SiO₂/largely crystalline HfO₂ with an oxide layer of 50% Hg and 50% Zr", "family": "dipole layers between amorphous silica and largely crystalline hafnia", "design": {"dopant": "Zr", "codopant": "Hg", "share": 50}, "added_cations_1e14_per_cm2": {"Hg": 3.63, "Zr": 3.63}, "method": "Learned potentials made this structure. NEP89 quenched the two films, and PET-MAD relaxed them, and then, with every mass set to 25 u, melted the middle of the stack at 5000 K, held it at 3200 K for 4.5 ps, cooled it to 1400 K in 9 ps and then to 100 K, and relaxed it. r²SCAN at 500 eV (PAW, Γ point, dipole correction) then relaxed it for up to 12 steps, towards 0.12 eV/Å. Atoms tagged 0 stayed where the potentials put them, and those tagged 2 moved as one body. The undoped stacks' and crystalline oxides' values were calculated beforehand in the DFT code, with the same PAW files. A threshold shift is the vacuum step of a blank, which is the same stack with a layer of HfO₂, less this stack's.", "check_against_measurements": "This method missed its check: for six elements, differences between mean shifts were 0.32 V off, where 0.25 was allowed and predicting no change gives 0.44. That supports a large change's direction, and not its size. The other quantities are unchecked. No measured shift was compared for Hg. No measured shift was compared for Zr.", "limits": "There is no silicon channel, gate metal or fixed charge, and the layer was put at the interface by hand. The potentials have no explicit long-range electrostatics. PET-MAD's energies favour large dipoles more than r²SCAN's do, so it probably exaggerates differences between layers. The slab's free faces can set its gap. The melt's height is fixed by an assumed volume for each oxide, which the added thickness mostly repeats.", "note": "This is one small glass. Its step scatters from glass to glass by 0.6 to 1.2 V, depending on the layer, so only the mean of many is a prediction. A state's shares are as the DFT code divides it among the atoms, and another division would give other shares.", "zero_of_the_shifts": "The blank only adds HfO₂ to HfO₂, which should shift nothing, yet its vacuum step lies 0.26 ± 0.05 V from that of the stack with no layer, for an unknown cause. So the zero of these shifts is unsure by about that much, and those from the blank were mostly more negative than the measured ones.", "r2SCAN": {"vacuum_step_hafnia_less_silica_eV": -1.363, "slab_gap_eV": 3.69, "highest_filled_state_shares": {"Si": 0.01, "O": 0.62, "Hf": 0.02, "Zr": 0.01, "Hg": 0.34}, "lowest_empty_state_shares": {"Si": 0.01, "O": 0.36, "Hf": 0.04, "Zr": 0.05, "Hg": 0.54}, "threshold_shift_V": -0.177, "largest_force_left_eV_per_angstrom": 0.154, "dopants": {"Hg": {"effective_coordination_number": 2.09, "oxygen_bond_angstrom": 2.16, "share_of_its_oxygens_on_Si": 0.44, "share_of_its_oxygens_on_Hf": 0.56}, "Zr": {"effective_coordination_number": 4.58, "oxygen_bond_angstrom": 2.051, "share_of_its_oxygens_on_Si": 0.31, "share_of_its_oxygens_on_Hf": 0.56}}, "Si_O_Si_bridges": 44, "oxygens_on_one_Si": 8, "O_O_bonds": 1}, "structure_from_the_learned_potentials": {"cell_angstrom": [10.5, 10.5, 30.0], "elements": "Si O Si O O O O Si Si Si O Si Si O O O O O Si O O O Si Si O O Si O O Si Si O Si O O O O O Si O O Si O O O O O Si Si O O O O Si Si O O O O O O Si Si O O O O Si O Si O O O Hf Hf O Hf Hf O Hf Hf O O O O O O O O O Hf Hf Hf O O O O O O O Hf Hf Hf Hf O O O O Hf O O O Hf O O Hf O O O O O Hf O O O O O Hf O O O O Hf O Hf Hf Hf Hf O O O O O Hf O Zr O Hg O O Zr O O Hg O O O O Zr Hg O Hg O Zr", "tags": "11111001000011011001110101010110000100111000010100101100000111001011101122211121121121111122211112121112121211111212221211212212111211111211122111111111111111111111", "positions_angstrom": [[6.384, 6.93, 9.904], [0.023, 8.378, 11.593], [3.111, 4.598, 12.43], [3.973, 0.994, 12.379], [7.199, 0.327, 10.097], [4.228, 0.771, 6.321], [3.615, 0.023, 8.676], [0.098, 5.172, 9.939], [8.544, 1.323, 6.437], [1.654, 8.799, 6.942], [7.317, 7.693, 6.419], [6.32, 3.353, 6.474], [7.386, 5.811, 12.539], [7.042, 2.975, 10.34], [10.498, 6.438, 8.863], [6.467, 6.055, 11.255], [8.667, 6.828, 12.631], [3.289, 8.769, 6.772], [4.272, 9.977, 7.291], [7.119, 8.284, 10.294], [0.17, 0.142, 12.866], [6.766, 6.113, 13.992], [1.027, 1.058, 6.153], [5.708, 3.018, 9.475], [3.034, 5.487, 8.338], [4.606, 2.004, 10.058], [7.544, 6.204, 7.061], [0.335, 5.826, 11.396], [8.376, 9.32, 8.302], [4.956, 10.397, 13.083], [8.368, 3.449, 11.101], [3.107, 3.1, 7.448], [0.102, 6.146, 7.283], [7.594, 2.522, 5.889], [7.888, 10.376, 6.022], [9.241, 2.261, 11.731], [9.104, 5.886, 6.754], [1.35, 9.315, 8.483], [3.384, 1.782, 11.09], [9.817, 10.487, 10.194], [9.192, 4.372, 10.04], [2.081, 4.222, 7.983], [1.308, 1.248, 7.758], [0.946, 4.78, 6.975], [2.177, 1.953, 5.375], [2.854, 3.156, 11.697], [8.712, 1.345, 8.082], [7.006, 9.615, 11.168], [7.343, 9.203, 7.022], [6.665, 4.953, 6.481], [6.23, 0.378, 13.924], [1.139, 9.95, 5.894], [5.57, 9.546, 11.843], [3.96, 5.658, 9.67], [8.544, 0.18, 9.206], [5.803, 9.532, 7.413], [6.145, 2.661, 7.952], [0.892, 7.412, 6.633], [7.179, 6.339, 8.64], [7.865, 4.29, 12.399], [1.21, 4.072, 9.39], [9.848, 9.855, 11.711], [2.012, 0.276, 8.87], [4.918, 3.121, 5.637], [3.233, 5.608, 11.111], [10.025, 1.533, 5.793], [2.126, 0.968, 10.357], [10.306, 6.984, 12.408], [5.057, 4.479, 9.529], [3.613, 2.255, 6.148], [4.806, 7.047, 9.536], [8.281, 9.723, 12.176], [1.952, 9.597, 22.776], [8.958, 7.926, 23.907], [0.219, 5.489, 22.298], [0.217, 6.258, 20.34], [8.962, 2.6, 21.655], [8.92, 2.611, 17.779], [8.967, 4.499, 22.804], [3.594, 5.544, 18.274], [5.434, 7.783, 20.141], [7.208, 6.68, 24.035], [0.217, 3.564, 21.3], [7.207, 0.982, 21.479], [5.456, 1.533, 23.481], [1.955, 6.94, 18.382], [7.187, 8.787, 20.548], [10.37, 3.899, 16.984], [6.984, 3.526, 17.935], [5.477, 1.674, 19.627], [3.699, 0.198, 23.314], [7.2, 0.197, 23.325], [5.455, 7.934, 23.9], [5.426, 9.65, 19.027], [1.976, 1.757, 19.787], [0.242, 1.431, 17.812], [3.758, 0.987, 21.482], [3.71, 9.12, 24.617], [8.988, 9.743, 19.084], [8.958, 1.529, 23.497], [0.228, 0.297, 19.548], [1.939, 2.671, 17.636], [3.679, 0.245, 19.561], [3.718, 5.492, 22.297], [3.698, 8.809, 20.562], [1.957, 1.533, 23.479], [3.666, 6.199, 20.334], [1.947, 7.027, 22.1], [7.342, 5.467, 18.426], [3.731, 3.553, 21.28], [8.918, 1.783, 19.693], [3.921, 5.856, 16.275], [1.968, 2.601, 21.661], [5.469, 4.506, 22.794], [5.53, 3.171, 15.687], [0.197, 0.195, 23.324], [5.449, 7.026, 22.094], [3.708, 6.678, 24.038], [7.381, 0.992, 17.659], [0.204, 9.115, 24.625], [8.597, 1.662, 15.654], [7.182, 0.174, 19.561], [7.198, 9.118, 24.625], [4.11, 3.656, 18.05], [1.968, 4.503, 22.795], [0.209, 6.675, 24.044], [7.198, 3.551, 21.274], [7.223, 5.49, 22.296], [0.157, 1.011, 21.489], [1.991, 3.272, 15.772], [9.045, 4.38, 18.981], [5.457, 9.598, 22.765], [5.423, 2.19, 17.447], [0.222, 8.855, 20.609], [0.106, 5.528, 18.335], [8.986, 7.888, 20.175], [5.463, 2.559, 21.63], [1.954, 7.929, 23.905], [3.473, 1.223, 17.705], [5.467, 6.527, 18.516], [1.932, 9.738, 19.043], [8.961, 7.022, 22.099], [8.952, 9.593, 22.779], [1.937, 7.862, 20.174], [4.454, 4.693, 13.332], [5.297, 4.998, 15.131], [8.1, 8.691, 15.467], [1.961, 9.944, 13.394], [7.298, 5.841, 16.416], [8.908, 6.907, 18.421], [0.782, 4.824, 15.09], [5.44, 0.265, 16.404], [7.205, 6.202, 20.38], [1.61, 8.092, 16.232], [0.295, 7.051, 13.932], [9.412, 4.817, 14.58], [1.871, 4.883, 13.397], [1.805, 4.428, 18.648], [7.286, 0.027, 15.659], [3.593, 9.715, 16.318], [3.869, 9.457, 13.882], [9.019, 2.127, 13.743], [0.145, 6.424, 16.392], [8.623, 6.691, 15.174]]}, "structure_after_r2SCAN": {"cell_angstrom": [10.5, 10.5, 30.0], "elements": "Si O Si O O O O Si Si Si O Si Si O O O O O Si O O O Si Si O O Si O O Si Si O Si O O O O O Si O O Si O O O O O Si Si O O O O Si Si O O O O O O Si Si O O O O Si O Si O O O Hf Hf O Hf Hf O Hf Hf O O O O O O O O O Hf Hf Hf O O O O O O O Hf Hf Hf Hf O O O O Hf O O O Hf O O Hf O O O O O Hf O O O O O Hf O O O O Hf O Hf Hf Hf Hf O O O O O Hf O Zr O Hg O O Zr O O Hg O O O O Zr Hg O Hg O Zr", "tags": "11111001000011011001110101010110000100111000010100101100000111001011101122211121121121111122211112121112121211111212221211212212111211111211122111111111111111111111", "positions_angstrom": [[6.362, 6.941, 9.886], [-0.052, 8.383, 11.615], [3.047, 4.556, 12.374], [3.909, 1.035, 12.399], [7.186, 0.345, 10.074], [4.228, 0.771, 6.321], [3.615, 0.023, 8.676], [0.068, 5.154, 9.915], [8.544, 1.323, 6.437], [1.654, 8.799, 6.942], [7.317, 7.693, 6.419], [6.32, 3.353, 6.474], [7.326, 5.831, 12.546], [7.016, 2.956, 10.362], [10.498, 6.438, 8.863], [6.42, 6.103, 11.265], [8.604, 6.849, 12.674], [3.289, 8.769, 6.772], [4.272, 9.977, 7.291], [7.083, 8.302, 10.271], [0.074, 0.12, 12.909], [6.638, 6.08, 13.993], [1.027, 1.058, 6.153], [5.693, 3.005, 9.475], [3.034, 5.487, 8.338], [4.602, 1.97, 10.051], [7.544, 6.204, 7.061], [0.258, 5.81, 11.383], [8.376, 9.32, 8.302], [4.865, 10.387, 13.034], [8.337, 3.457, 11.106], [3.107, 3.1, 7.448], [0.102, 6.146, 7.283], [7.594, 2.522, 5.889], [7.888, 10.376, 6.022], [9.213, 2.295, 11.794], [9.104, 5.886, 6.754], [1.35, 9.315, 8.483], [3.362, 1.768, 11.057], [9.795, 10.501, 10.221], [9.17, 4.336, 10.021], [2.081, 4.222, 7.983], [1.308, 1.248, 7.758], [0.946, 4.78, 6.975], [2.177, 1.953, 5.375], [2.811, 3.158, 11.591], [8.712, 1.345, 8.082], [6.951, 9.637, 11.131], [7.343, 9.203, 7.022], [6.665, 4.953, 6.481], [6.124, 0.345, 13.921], [1.139, 9.95, 5.894], [5.501, 9.593, 11.778], [3.943, 5.656, 9.676], [8.544, 0.18, 9.206], [5.803, 9.532, 7.413], [6.145, 2.661, 7.952], [0.892, 7.412, 6.633], [7.179, 6.339, 8.64], [7.82, 4.322, 12.381], [1.199, 4.073, 9.386], [9.771, 9.858, 11.725], [2.012, 0.276, 8.87], [4.918, 3.121, 5.637], [3.188, 5.631, 11.119], [10.025, 1.533, 5.793], [2.105, 0.937, 10.366], [10.228, 6.973, 12.376], [5.03, 4.464, 9.572], [3.613, 2.255, 6.148], [4.784, 7.043, 9.524], [8.201, 9.736, 12.179], [1.711, 9.35, 22.799], [8.717, 7.679, 23.929], [-0.022, 5.242, 22.321], [-0.044, 6.066, 20.308], [8.718, 2.36, 21.709], [8.696, 2.284, 17.742], [8.726, 4.253, 22.826], [3.358, 5.37, 18.291], [5.201, 7.536, 20.169], [6.968, 6.434, 24.057], [-0.035, 3.35, 21.31], [6.97, 0.754, 21.5], [5.215, 1.286, 23.503], [1.763, 6.792, 18.387], [6.941, 8.561, 20.582], [10.504, 3.714, 16.72], [6.727, 3.309, 18.059], [5.237, 1.436, 19.643], [3.458, -0.049, 23.336], [6.959, -0.05, 23.348], [5.214, 7.687, 23.923], [5.198, 9.406, 19.031], [1.733, 1.599, 19.824], [0.026, 1.275, 17.865], [3.505, 0.766, 21.502], [3.469, 8.873, 24.639], [8.749, 9.532, 19.126], [8.718, 1.283, 23.519], [-0.039, 0.065, 19.61], [1.806, 2.437, 17.98], [3.503, -0.014, 19.609], [3.478, 5.245, 22.319], [3.488, 8.589, 20.612], [1.716, 1.287, 23.501], [3.434, 5.988, 20.345], [1.706, 6.78, 22.122], [7.125, 5.238, 18.435], [3.486, 3.324, 21.309], [8.677, 1.579, 19.703], [3.649, 5.605, 16.27], [1.722, 2.394, 21.75], [5.228, 4.259, 22.816], [5.298, 3.078, 15.761], [-0.044, -0.051, 23.346], [5.208, 6.779, 22.117], [3.467, 6.432, 24.06], [7.179, 0.799, 17.678], [-0.037, 8.869, 24.648], [8.42, 1.564, 15.672], [6.938, -0.052, 19.597], [6.957, 8.872, 24.648], [3.769, 3.428, 18.071], [1.727, 4.257, 22.818], [-0.032, 6.428, 24.066], [6.966, 3.321, 21.284], [6.982, 5.243, 22.319], [-0.075, 0.801, 21.516], [1.252, 3.279, 16.007], [8.975, 4.162, 18.51], [5.216, 9.352, 22.787], [5.186, 2.029, 17.486], [-0.025, 8.645, 20.656], [-0.032, 5.507, 18.318], [8.74, 7.67, 20.217], [5.224, 2.329, 21.678], [1.713, 7.682, 23.928], [3.256, 1.007, 17.765], [5.241, 6.274, 18.538], [1.702, 9.561, 19.132], [8.72, 6.776, 22.121], [8.711, 9.346, 22.802], [1.718, 7.678, 20.231], [4.363, 4.621, 13.317], [5.125, 4.896, 15.14], [7.837, 8.59, 15.516], [1.891, 9.911, 13.324], [6.936, 5.67, 16.433], [8.657, 6.714, 18.425], [0.562, 5.054, 14.883], [5.232, 0.166, 16.393], [7.013, 5.938, 20.375], [1.396, 8.07, 16.22], [0.374, 6.937, 13.849], [9.19, 4.891, 14.564], [1.788, 4.694, 13.373], [1.549, 4.286, 18.742], [7.078, -0.058, 15.65], [3.47, 9.534, 16.263], [3.797, 9.409, 13.794], [8.883, 2.063, 13.764], [-0.127, 6.447, 16.388], [8.271, 6.622, 15.324]]}, "run_times": ["melt and quench of 2 cells with the learned potential PET-MAD, 64 runs (164 atoms): 2,432 to 6,068 s each on 4 vCPUs (AMD EPYC, Intel Xeon).", "r²SCAN relaxation, 117 runs (164 atoms): 139 to 2,108 s each on 16 vCPUs (AMD EPYC, Intel Xeon).", "HSE06 single point, 2 runs (164 atoms): 415 to 482 s each on 16 vCPUs (AMD EPYC)."]}